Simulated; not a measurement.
{"formula": "Zn2Ga2O5", "space_group": "R3m", "property": "Pockels effect", "method": {"name": "r²SCAN perturbation theory for χ⁽²⁾, the Raman tensors, the Born charges and the vibrations at Γ, in a clamped cell at 0 K and at low optical frequency", "program": "The DFT code, with our own scripts for combining those by Veithen, Gonze and Ghosez's formula", "known_error": "In our tests on ten bulk crystals with gaps over 1.5 eV in r²SCAN, a main entry was typically 16% from the measured one and 0.6 to 1.3 times it, but three or four times off against films of AlN and GaN, and other entries were rougher."}, "notes": ["r is in Voigt's notation, with x along a and z along c. Symmetry gives the entries that aren't listed, and all change sign in the inverted crystal.", "Each largest value is over all polarisations of the light and directions of the field. The field's sense, which isn't given, is the one that makes r positive, and its parts' signs follow that.", "A field E changes the refractive index n by −n³rE/2.", "r²SCAN can make the gap of an oxide of Zn far too narrow and the electrons' response too large, as in our tests it made ZnO's d₃₃ three times what Zu et al. (arXiv:2304.14532) measured.", "The remaining notes are on the crystal's structure and ground state.", "The gap of an oxide of Zn, Cd, In or tetravalent Sn in r²SCAN is often half the real one."], "values": {"largest_r_pm_per_V": 0.17, "largest_n3r_pm_per_V": 1.36, "largest_n3r_over_the_permittivity_along_the_field_pm_per_V": 0.1, "of_the_largest_r": {"light_polarised": "along c", "field": "along c", "electrons_part_pm_per_V": 0.09, "ions_part_pm_per_V": 0.08, "clamped_permittivity_along_the_field": 13.0, "vibrations_that_give_most": [{"frequency_cm-1": 314, "part_pm_per_V": 0.07, "kinetic_energy": "49% on Ga and 47% on O"}, {"frequency_cm-1": 184, "part_pm_per_V": 0.02, "kinetic_energy": "69% on Ga and 27% on O"}]}, "r_pm_per_V": {"r33": 0.17, "r22": 0.09, "r13": -0.04, "r51": -0.01}, "electrons_parts_pm_per_V": {"r33": 0.09, "r22": 0.33, "r13": 0.0, "r51": 0.0}, "ions_parts_pm_per_V": {"r33": 0.08, "r22": -0.24, "r13": -0.04, "r51": -0.01}, "refractive_indices_for_light_polarised": {"across c": 2.016, "along c": 2.008}}, "structure": {"cell": {"a": 3.176, "c": 33.635}, "sites": [["Zn", "3a", 0, 0, 0], ["Zn", "3a", 0, 0, 0.1598], ["Ga", "3a", 0, 0, 0.4133], ["Ga", "3a", 0, 0, 0.5798], ["O", "3a", 0, 0, 0.08], ["O", "3a", 0, 0, 0.2183], ["O", "3a", 0, 0, 0.3538], ["O", "3a", 0, 0, 0.4728], ["O", "3a", 0, 0, 0.9415]], "relaxed_in": "r²SCAN", "starting_structure": "a calculated one from the Alexandria database"}, "ground_state": {"method": "r²SCAN", "program": "dft", "energy_above_hull_meV_per_atom": 89, "magnetic_order": "none"}, "notes_on_the_results": {"notes": ["The electrons' response keeps r²SCAN's own gap, which is about 1.7 eV on its k-mesh, though a mesh can miss the band edges. The cell is clamped, as above its acoustic resonances, so the part that a piezoelectric strain adds is left out.", "The product n³r is largest for about the same light and field as r.", "The ratio of n³r to the clamped permittivity along the field is largest for about the same light and field as r."]}, "run_times": {"this_property": ["r²SCAN DFPT Raman tensors and χ⁽²⁾ with their ground state (9 atoms, 98 k-points, 784-point k-mesh for the density and further k-points of its own for the field's response): 1.7 min on 16 vCPUs (AMD EPYC).", "r²SCAN DFPT Γ-point phonons, permittivity and Born charges with their ground state (9 atoms, 169 k-points, further k-points of its own for the field's response): 40 s on 16 vCPUs (AMD EPYC).", "Together these used 37 vCPU-minutes."]}}